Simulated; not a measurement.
{"formula": "RbCeTeSe", "space_group": "R3m", "property": "effective masses", "method": {"name": "r²SCAN+rVV10 without spin–orbit coupling or phonons, as the bare bands' conductivity masses, averaged over each edge's carriers at 300 K", "program": "The DFT code and BoltzTraP2 26.3.1"}, "notes": ["A carrier's mass is the harmonic mean over directions.", "The distance to the next band is the least at one k-point, among the states within 0.1 eV of the edge.", "The masses are averaged over magnetic domains.", "Spin–orbit coupling on its heavy atoms can change the masses markedly.", "The moments are held in their order, which a real crystal may have lost at 300 K. Another order, even of nearly the same energy, can halve or double a heavy mass.", "Values are capped at 50 mₑ. A heavier mass is only rough, and the interpolation's noise can make it far too light.", "The remaining notes are on the crystal's structure and ground state.", "r²SCAN leaves the 4f electron of trivalent Ce at the Fermi level, which can make an insulator a metal. A partly filled 4f shell has several states in r²SCAN, and a calculation can end in one that is up to 0.1 eV per atom above the lowest.", "r²SCAN+rVV10 can choose the wrong magnetic order, or give one to a crystal that really has none."], "caution": "Some of these results are doubtful; see the notes after them.", "structure": {"cell": {"a": 4.523, "c": 24.492}, "sites": [["Rb", "3a", 0, 0, 0], ["Ce", "3a", 0, 0, 0.49], ["Te", "3a", 0, 0, 0.2319], ["Se", "3a", 0, 0, 0.7616]], "relaxed_in": "r²SCAN+rVV10", "starting_structure": "a calculated one from the Open Quantum Materials Database"}, "values": {"electron_mass_mₑ": 19, "electron_masses_by_direction_mₑ": {"in the ab plane": 13, "along c": "over 50"}, "electron_density_of_states_mass_mₑ": 19, "effective_density_of_conduction_states_at_300_K_per_cm3": 2.1e+21, "distance_to_the_next_conduction_band_of_its_spin_eV": 0.0, "hole_mass_mₑ": "over 50", "hole_masses_by_direction_mₑ": {"in the ab plane": "over 50", "along c": "over 50"}, "hole_density_of_states_mass_mₑ": 26, "effective_density_of_valence_states_at_300_K_per_cm3": 3.4e+21, "distance_to_the_next_valence_band_of_its_spin_eV": 0.95}, "ground_state": {"method": "r²SCAN+rVV10", "program": "dft", "energy_above_hull_meV_per_atom": 11, "magnetic_order": "antiferromagnetic", "kind_of_order_is_decided_in_this_method": false}, "notes_on_the_results": {"notes": ["Electrons: 13.3 mₑ in the ab plane and 260 along c, with a harmonic mean of 19.4. Their density-of-states mass, with all bands and valleys, is 18.9 mₑ. At the edge's own wavevector, the next band of its spin lies 0.02 eV higher. Among the states within 0.1 eV of the edge, that vertical distance falls to zero.", "Holes: 94 mₑ in the ab plane and 5200 along c, with a harmonic mean of 140. Their density-of-states mass, with all bands and valleys, is 26.4 mₑ. At the edge's own wavevector, the next band of its spin lies 1.64 eV lower. Among the states within 0.1 eV of the edge, that vertical distance falls to about 0.95 eV.", "The gap of these bands, 0.99 eV, is well under HSE06's, 2.41, so their edges may be other states than the real ones, or have other shapes.", "The conduction band may be cerium's 4f, which r²SCAN misplaces.", "The magnetic cell is twice as large as the crystal's primitive cell. That folds the bands, so the next band can be the same one, brought from another wavevector.", "The remaining notes are on the crystal's structure and ground state.", "The magnetic order is undecided, since the lowest states are too close to rank with confidence.", "Beside the open 4f shell of trivalent Ce, the gap in r²SCAN+rVV10 usually opens at the 4f levels, and one of this size was typically a third of HSE06's in our tests."], "on_the_method": {"known_error": "We have no test on magnets or on bands as narrow as its electrons' and holes', whose masses depend strongly on the functional, and whose real carriers often hop as small polarons."}}, "run_times": {"this_property": ["r²SCAN+rVV10 single point with band energies, 5 runs (8 atoms, 128 k-points, spin-polarised): from 67 s (bands at 246 k-points) to 2.0 min (bands at 162 k-points) on 16 vCPUs, summing to 7.8 min.", "BoltzTraP2, band interpolation and Boltzmann transport (8 atoms, 12 bands, 447 irreducible k-points): 8 s on 4 vCPUs (AMD EPYC).", "Together these used 2.1 vCPU-hours."]}}